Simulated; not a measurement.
{"formula": "La5Mg4Cu", "space_group": "P4/mmm", "property": "Bader charges", "method": {"name": "r²SCAN, with Bader's analysis of the density", "program": "our DFT code", "known_error": "In our tests on over 100 crystals, our DFT code's and VASP's mean charges of an element differed by 0.01 e in the median, and by about 0.3 e at most, in perchlorates, where our DFT code's match a calculation with all the electrons."}, "notes": ["Sites are numbered by element in the order of the structure's list, and are given only where an element's atoms differ by 0.05 e or more.", "A Bader charge is not an oxidation state: in a salt it's usually smaller, and in an alloy it also counts how the atoms share the space.", "Our own script averages the atoms' charges, and gives any maximum of the density on a bond between two like atoms of a non-metal or metalloid to those atoms.", "Electrons between the atoms, as in an electride, count as an atom's unless the density has a maximum there."], "caution": "The crystal's structure or ground state is in some doubt; see the notes after the results.", "values": {"mean_charges_e": {"La": 0.74, "Mg": -0.57, "Cu": -1.43}, "charges_of_unlike_sites_e": {"La1": 0.61, "La2": 0.62, "La3": 0.94, "Mg1": -0.6, "Mg2": -0.54}, "mean_basin_volumes_Å3": {"La": 31.0, "Mg": 29.4, "Cu": 27.5}}, "structure": {"cell": {"a": 3.867, "c": 20.04}, "sites": [["La", "1a", 0, 0, 0], ["La", "2g", 0, 0, 0.2057], ["La", "2g", 0, 0, 0.419], ["Mg", "2h", 0.5, 0.5, 0.1029], ["Mg", "2h", 0.5, 0.5, 0.3099], ["Cu", "1d", 0.5, 0.5, 0.5]], "relaxed_in": "r²SCAN", "starting_structure": "a calculated one from the Alexandria database"}, "ground_state": {"method": "r²SCAN", "program": "our DFT code", "energy_above_hull_meV_per_atom": 20, "magnetic_order": "ferrimagnetic", "kind_of_order_is_decided_in_this_method": false}, "notes_on_the_results": {"notes": ["The remaining notes are on the crystal's structure and ground state.", "The magnetic order is undecided, since the lowest states are too close to rank with confidence. DFT often gives a metal weak moments that the real one lacks, so this one's may not be real."]}, "run_times": {"this_property": ["Our DFT code, r²SCAN single point with Bader charges (10 atoms, 324 k-points, spin-polarised): 33 s on 16 vCPUs (AMD EPYC)."]}}